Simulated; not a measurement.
{"formula": "PbPtF6", "space_group": "R-3m", "property": "surface energy and band edges", "of": {"face": "(0 1 -1 2)", "termination": "F, with 2 F at 1.10 Å beneath it as cut"}, "method": {"name": "r²SCAN on a slab, with HSE06 for the band edges that are marked so", "program": "dft", "known_error": "In our tests on ten faces, ionisation energies were on average 0.4 eV off in HSE06 and 0.8 in r²SCAN, and up to 1.1 and 1.7 too low (MgO), and seven faces' affinities 0.3 and 0.4 eV off on average, and up to 0.9 and 1.2; the surface energy is untested."}, "notes": ["The band edges are the crystal's own, and leave out the face's states in the gap.", "The cut isn't flat, but goes round some atoms.", "The cut breaks 22.7 Pb–F (2.72 to 2.75 Å) bonds per nm², for the two new faces together.", "The slab is bare and stoichiometric. A learned potential (PET-OMat) chose its cut and starting positions, from which r²SCAN relaxed it, with its middle held. A reconstruction may have been missed.", "The remaining notes are on the crystal's structure and ground state.", "A real form can lie above another if it is made at high pressure or temperature. DFT can also misrank two forms, as r²SCAN puts rutile above anatase, and hcp Co above bcc.", "In our tests on compounds of Rh, Ir, Pd, Pt or Au with oxygen or a halogen, the gap in r²SCAN was typically 30 to 50% narrower than HSE06's, which may itself be too wide.", "With spin–orbit coupling a gap in r²SCAN is usually too narrow, so it needn't be nearer the real one than the gap without."], "caution": "The crystal's structure or ground state is in some doubt; see the notes after the results.", "structure": {"cell": {"a": 7.294, "c": 7.094}, "sites": [["Pb", "3a", 0, 0, 0], ["Pt", "3b", 0, 0, 0.5], ["F", "18h", 0.1184, 0.8816, 0.6743]], "relaxed_in": "r²SCAN", "starting_structure": "a calculated one from the Materials Project", "slab": {"atoms": 48, "thickness_A": 18.6, "surface_cell": {"a": 4.83, "b": 7.29, "gamma": 90.0}}}, "values": {"surface_energy_J_per_m2": 0.44, "ionisation_energy_eV": 8.44, "electron_affinity_eV": 6.01, "ionisation_energy_hse06_eV": 9.42, "electron_affinity_hse06_eV": 5.57, "gap_at_face_eV": 1.83, "filled_surface_states_above_valence_top_eV": 0.48, "empty_surface_states_below_conduction_bottom_eV": 0.11, "tensile_surface_stress_averaged_over_directions_N_per_m": 0.7, "outer_atoms_move_out_from_slab_middle_A": {"F": -0.14}}, "ground_state": {"method": "r²SCAN", "program": "dft", "energy_above_hull_meV_per_atom": 9, "magnetic_order": "none"}, "notes_on_the_results": {"notes": ["The values leave out spin–orbit coupling, which takes the crystal's gap from 2.43 to 2.12 eV, and can move both band edges.", "The remaining notes are on the crystal's structure and ground state.", "The crystal lies 9 meV per atom above another structure of this formula, one from our own calculations in space group R-3."]}, "run_times": {"this_property": ["The learned potential PET-OMat, first guess at the structure, which DFT may not use (8 atoms): 12 s on 4 vCPUs (Intel Xeon).", "The learned potential PET-OMat, screening and relaxations of candidate slabs, 3 runs (at most 128 atoms): from 90 s (1 face) to 6.3 min (13 faces) on 16 vCPUs (AMD EPYC), summing to 9.3 min.", "r²SCAN relaxation in a fixed cell, 6 runs (cell with vacuum): from 13 s (24 atoms, 12 k-points, 5 steps) to 54 s (64 atoms, 9 k-points, 7 steps) on 16 vCPUs (Intel Xeon), summing to 3.6 min.", "r²SCAN single point, 8 runs: from 8 s (8 atoms, 108 k-points) to 44 s (40 atoms, 4 k-points, cell with vacuum) on 4 vCPUs (Intel Xeon), summing to 3.1 min.", "r²SCAN single point, 4 runs (cell with vacuum): from 21 s (40 atoms, 9 k-points) to 39 s (48 atoms, 15 k-points) on 16 vCPUs (Intel Xeon), summing to 2.0 min.", "r²SCAN single point with band energies, 3 runs (cell with vacuum): from 38 s (48 atoms, 15 k-points, bands at 22 k-points) to 50 s (64 atoms, 9 k-points, bands at 16 k-points) on 16 vCPUs (Intel Xeon), summing to 2.2 min.", "r²SCAN single point with band energies, 2 runs (8 atoms, bands at 1 k-point): 8 s (5×5×5 k-mesh) and 8 s (80 k-points) on 4 vCPUs (Intel Xeon).", "HSE06 single point with band energies (8 atoms, 5×5×5 k-mesh, bands at 3 k-points): 13 s on 16 vCPUs (AMD EPYC).", "HSE06 single point, 3 runs (cell with vacuum): from 22 s (24 atoms, 6 k-points) to 90 s (40 atoms, 4 k-points) on 16 vCPUs (Intel Xeon), summing to 2.7 min.", "Together these used 5.6 vCPU-hours.", "These runs were for 3 cuts of its faces together."]}}